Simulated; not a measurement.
{"formula": "C13H16N4PtS4", "space_group": "P-1", "property": "orbital make-up of the electronic states", "method": {"name": "r²SCAN+rVV10, with Löwdin's projections of the states", "program": "our DFT code", "known_error": "In our tests on 61 crystals, our DFT code and VASP agreed within 0.05 eV on a centre and 1 point on a share nine times in ten, but another choice of orbitals often changes a share by 10 to 60% of itself, and typically moves a centre by 0.1 eV, or by 0.3 for an early metal's d and 0.7 for a metal's p."}, "notes": ["Our DFT code projects the states on free atoms' orbitals, made orthogonal by Löwdin's method, and our own script averages over energy, so counts and shares are approximate.", "A shell's centre is the mean energy of the middle 80% of its filled states, over all its element's atoms, and its marks are the means around their 10% and 90% points. Its count includes its share of the bonds, so a formally empty shell has one too.", "What a shell has below the lowest energy that is counted, as in the 2s bands of N, O and F, is left out, so its count can be short.", "Energies are from the valence-band top, and states are counted down to −12 eV. A shell may have gaps between its marks, so its centre is a mean and needn't be a level. Weight in a distant band can pull a mark far out, and the centre too.", "The shares of the highest filled and the lowest empty state are means over any states that are degenerate with them. Those within 0.3 eV can differ, since a flatter band nearby can outweigh that state.", "The rest of the states lies in shells that aren't named, such as most elements' outer s, or in no orbital, as between the atoms. Most metals' empty p shells aren't projected on, so their neighbours' counts and shares take in part of that weight.", "These states are calculated without spin–orbit coupling, which would split Pt 5d."], "caution": "The crystal's structure or ground state is in some doubt; see the notes after the results.", "structure": {"cell": {"a": 8.559, "b": 10.27, "c": 10.448, "alpha": 88.83, "beta": 76.39, "gamma": 69.63}, "sites": [["N", "2i", 0.0362, 0.0801, 0.3603], ["N", "2i", 0.1061, 0.665, 0.2759], ["N", "2i", 0.3506, 0.8076, 0.2505], ["N", "2i", 0.4467, 0.7276, 0.6658], ["H", "2i", 0.006, 0.48, 0.6582], ["H", "2i", 0.0936, 0.3069, 0.4653], ["H", "2i", 0.1189, 0.3525, 0.7498], ["H", "2i", 0.1668, 0.8367, 0.4282], ["H", "2i", 0.1936, 0.1718, 0.5576], ["H", "2i", 0.2787, 0.305, 0.5136], ["H", "2i", 0.2574, 0.4672, 0.3109], ["H", "2i", 0.2622, 0.6057, 0.4984], ["H", "2i", 0.3659, 0.554, 0.1974], ["H", "2i", 0.3762, 0.8069, 0.4431], ["H", "2i", 0.3709, 0.0731, 0.2129], ["H", "2i", 0.3945, 0.0173, 0.3708], ["H", "2i", 0.4036, 0.2213, 0.7377], ["H", "2i", 0.4678, 0.5583, 0.3896], ["H", "2i", 0.4272, 0.9747, 0.7492], ["H", "2i", 0.4454, 0.1657, 0.8903], ["Pt", "1a", 0, 0, 0], ["Pt", "1c", 0, 0.5, 0], ["C", "2i", -0.0023, 0.8313, 0.7104], ["C", "2i", 0.0356, 0.723, 0.7957], ["C", "2i", 0.0492, 0.3688, 0.672], ["C", "2i", 0.0964, 0.7785, 0.2104], ["C", "2i", 0.1599, 0.2831, 0.5449], ["C", "2i", 0.2023, 0.6579, 0.8064], ["C", "2i", 0.247, 0.8235, 0.1711], ["C", "2i", 0.272, 0.5673, 0.2918], ["C", "2i", 0.3015, 0.7735, 0.3884], ["C", "2i", 0.332, 0.6194, 0.3999], ["C", "2i", 0.335, 0.6985, 0.7307], ["C", "2i", 0.4564, 0.0005, 0.2656], ["C", "2i", 0.5013, 0.8506, 0.2162], ["S", "2i", 0.0862, 0.126, 0.8337], ["S", "2i", 0.1352, 0.3213, 0.116], ["S", "2i", 0.2587, 0.5259, 0.9115], ["S", "2i", 0.2762, 0.9007, 0.0255]], "relaxed_in": "r²SCAN+rVV10", "starting_structure": "a measured one from the Crystallography Open Database"}, "values": {"filled_shells": {"N 2p": {"electrons_per_atom": 3.1, "centre_eV": -5.39, "lower_mark_eV": -8.9, "upper_mark_eV": -2.8}, "H 1s": {"electrons_per_atom": 0.6, "centre_eV": -6.33, "lower_mark_eV": -9.6, "upper_mark_eV": -4.5}, "Pt 5d": {"electrons_per_atom": 8.6, "centre_eV": -3.31, "lower_mark_eV": -6.2, "upper_mark_eV": -1.4}, "C 2p": {"electrons_per_atom": 2.6, "centre_eV": -6.44, "lower_mark_eV": -9.8, "upper_mark_eV": -3.9}, "S 3p": {"electrons_per_atom": 4.2, "centre_eV": -3.96, "lower_mark_eV": -7.4, "upper_mark_eV": -1.5}}, "shares_within_0.3_eV_of_the_valence_band_top_percent": {"S 3p": 61, "Pt 5d": 21, "C 2p": 10, "N 2p": 5, "the rest": 2}, "shares_within_0.3_eV_of_the_conduction_band_bottom_percent": {"C 2p": 37, "N 2p": 28, "S 3p": 24, "Pt 5d": 3, "H 1s": 3, "the rest": 5}, "shares_of_the_highest_filled_state_percent": {"S 3p": 61, "Pt 5d": 21, "C 2p": 11, "N 2p": 5, "the rest": 2}, "shares_of_the_lowest_empty_state_percent": {"C 2p": 40, "N 2p": 32, "S 3p": 18, "H 1s": 4, "the rest": 6}}, "ground_state": {"method": "r²SCAN+rVV10", "program": "our DFT code", "energy_above_hull_meV_per_atom": 233, "magnetic_order": "none"}, "notes_on_the_results": {"notes": ["The remaining notes are on the crystal's structure and ground state.", "Its volume ends 5% smaller than in the measured structure from which it began. The calculation leaves out thermal and zero-point expansion.", "In r²SCAN+rVV10, a gap as narrow as this crystal's is often half the real one, or less."]}, "run_times": {"this_property": ["Our DFT code, r²SCAN+rVV10 single point with density of states (76 atoms, 36 k-points, 252-point k-mesh for the density of states): 2.8 min on 16 vCPUs (AMD EPYC)."]}}